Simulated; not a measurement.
{"formula": "MgFe2O4", "space_group": "Imma", "property": "the band gap in LAK, TASK, mTASK or HLE17, semilocal stand-ins for a hybrid", "method": {"name": "a meta-GGA made for gaps, starting from the crystal as relaxed in r²SCAN+U (U = 2.5 eV on Fe)", "program": "VASP 6.6.1", "settings": {"functional": "LAK"}, "run_in": "LAK", "in_general": "Each meta-GGA is self-consistent on the ground state's structure and magnetic order, without spin–orbit coupling. In our tests against measured gaps, mean errors for s–p semiconductors and wide-gap insulators were: TASK +0.1 and −0.5 eV, mTASK +0.4 and +0.5, LAK −0.2 and −2.4, HLE17 −0.3 and −1.7, and r²SCAN −0.6 and −2.5. All were low for oxides with empty d shells, and TASK averaged −0.7 in oxides and fluorides. VASP gives the levels, and our own scripts find the band edges. Any check in GPAW calls Libxc through a wrapper of our own for LAK and HLE17, and makes some of its PAW files afresh.", "caveats": ["The real crystal is a cubic spinel that is mostly inverse, with Mg and Fe mixed on the octahedral sites. This is an ordered model of the wholly inverse one, in Imma, whose a and b axes lie at 45° to the cube's."]}, "values": {"band_gap_in_LAK_in_eV": 1.19, "excess_of_the_least_direct_gap_over_the_band_gap_in_LAK_in_eV": 0.51}, "structure": {"cell": {"a": 5.928, "b": 5.93, "c": 8.367}, "sites": [["Mg", "4a", 0, 0, 0], ["Fe", "4c", 0.25, 0.25, 0.25], ["Fe", "4e", 0, 0.25, 0.6194], ["O", "8h", 0, 0.0133, 0.2483], ["O", "8i", 0.2406, 0.25, 0.0117]], "relaxed_in": "r²SCAN+U (U = 2.5 eV on Fe)", "starting_structure": "a guess, made by putting its elements into the structure of NiFe2O4 from the Materials Project"}, "notes_on_the_results": {"notes": ["Band gap in LAK, by VASP, on the structure and in the magnetic order that r²SCAN+U gave: 1.19 eV, from the top of the valence bands at Γ in the spin of the positive moments to the bottom of the conduction bands at Γ in the other. The least direct gap within one spin is 1.69 eV, at Γ.", "Band gap in r²SCAN+U itself, by our DFT code in the ground state: 1.83 eV, from the top of the valence bands at Γ in the spin of the positive moments to the bottom of the conduction bands at Γ in the other.", "Moments within atomic spheres in LAK: Fe 3.72 to 3.89 μB (r²SCAN+U has 3.78 to 3.94)."]}, "run_times": {"this_calculation": ["VASP, LAK ground state and band-edge search, including its r²SCAN start (14 atoms, 4×4×4 k-mesh, spin-polarised): 12 min on 16 vCPUs (AMD EPYC)."]}}